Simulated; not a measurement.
{"formula": "Ba2NiCl6", "space_group": "P2_1/c", "property": "magnetic ordering temperature, exchange couplings and magnons", "method": {"name": "r²SCAN+U+rVV10 (U = 2.4 eV on Ni) fit to collinear orders' energies, with a classical Monte Carlo", "program": "The DFT code and UppASD 6.0.2", "known_error": "On oxides and fluorides with a U it was mostly too low, and came within a quarter of the measured ordering temperature for 7 of 9 in our first test but only 1 of 11 in a second, where it gave 0.1 to 2 times the measured one, and it was far too high for a ferromagnetic iodide."}, "notes": ["These values belong to the calculated collinear order, which may well not be the real one, and another order would have others.", "The couplings are from the energies of collinear orders, with the relaxed crystal held. 13 runs were made, in cells of up to 36 atoms. The k-meshes have 12 to 24 points.", "The magnons are from linear spin-wave theory without anisotropy.", "The Curie–Weiss temperature is much rougher than an ordering temperature, and can have the wrong sign where couplings compete.", "A coupling's neighbours are the number of such pairs that an atom of its first site has, on average.", "With the same couplings, quantum spins S would have mean-field and Curie–Weiss temperatures (S + 1)/S times as large as these classical ones.", "With a U the couplings and magnons may still be too strong. Classical spins order too low, which can hide that in the temperature.", "The remaining notes are on the crystal's structure and ground state.", "In our tests on five chlorides and bromides, the gap in r²SCAN with a U was up to 1.5 eV too narrow.", "r²SCAN+U+rVV10 can choose the wrong magnetic order, or give one to a crystal that really has none."], "values": {"neel_temperature_K": 3.2, "mean_field_temperature_K": 4.2, "curie_weiss_temperature_K": -4.5, "model_keeps_the_order": true, "magnon_bandwidth_meV": 1.1, "fastest_magnon_speed_km_per_s": 0.83, "slowest_magnon_speed_km_per_s": 0.52, "mean_spins_with_what_they_induce_μB": {"Ni": 2.0}, "chief_couplings": [{"pair": "Ni–Ni", "distance_Å": 6.58, "neighbours": 2, "spins": "parallel", "J_meV": -0.02}, {"pair": "Ni–Ni", "distance_Å": 6.88, "neighbours": 4, "spins": "opposed", "J_meV": -0.17}, {"pair": "Ni–Ni", "distance_Å": 6.97, "neighbours": 4, "spins": "opposed", "J_meV": -0.11}, {"pair": "Ni–Ni", "distance_Å": 7.52, "neighbours": 2, "spins": "parallel", "J_meV": -0.01}]}, "structure": {"cell": {"a": 6.577, "b": 7.515, "c": 11.529, "beta": 123.71}, "sites": [["Ba", "4e", 0.2804, 0.0904, 0.7445], ["Ni", "2a", 0, 0, 0], ["Cl", "4e", 0.1744, 0.0088, 0.2455], ["Cl", "4e", 0.2139, 0.7158, 0.0378], ["Cl", "4e", 0.3408, 0.1731, 0.0364]], "relaxed_in": "r²SCAN+U+rVV10 (U = 2.4 eV on Ni)", "starting_structure": "a calculated one from the Alexandria database"}, "ground_state": {"method": "r²SCAN+U+rVV10", "program": "dft", "energy_above_hull_meV_per_atom": 11, "magnetic_order": "antiferromagnetic"}, "notes_on_the_results": {"notes": ["They are fitted to E = −Σ J e·e over pairs of unit vectors, so a positive J favours parallel spins. There are 4 couplings, out to 7.5 Å, which take in those of longer bonds. The fit misses the energies by 0.00 meV per spin, where those energies span 1.1 meV per spin.", "All of one atom's couplings add up to: Ni +1.08 meV. In such a sum each counts as positive where it favours this order. In the model, parallel spins lie 1.1 meV per spin above this order, with the structure held.", "In the model this order is stable against every small turn, so no spiral, canting or other order lies lower."]}, "run_times": {"this_property": ["r²SCAN+U+rVV10 single point, 13 runs (spin-polarised): from 10 s (18 atoms, 24 k-points) to 25 s (36 atoms, 12 k-points) on 16 vCPUs, summing to 3.8 min.", "UppASD, classical Heisenberg Monte Carlo temperature scan with the model's ground state and spin waves (2 spins and 12 couplings per cell, supercells of some thousands of spins): 19 s on 16 vCPUs (AMD EPYC).", "Together these used 65 vCPU-minutes."]}}